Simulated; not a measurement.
{"formula": "Sr3Ga3NbSi2O14", "space_group": "P321", "property": "refractive index and optical absorption", "method": {"name": "r²SCAN by independent particles, moved to HSE06's gap, without excitons, local fields, phonons or spin–orbit coupling", "program": "dft", "known_error": "In our tests on 54 crystals with direct gaps over 1.2 eV, it missed the refractive index measured below the gap by 3% on average, while Abbe numbers were about a quarter too high, and absorption near the edge was often only half the measured."}, "notes": ["The onsets share the error of HSE06's gap. In our tests on 35 oxides of early transition metals to which it gave over 4 eV, HSE06's gap was always wider than the measured one, mostly an edge of absorption, by 1.0 eV on average.", "Coordinates of k are in the reciprocal axes of the conventional cell.", "The remaining notes are on the crystal's structure and ground state.", "In a wide-gap oxide of Ti, V, Nb, Ta, Mo or W, the gap in r²SCAN is typically 0 to 15% below the measured edge of absorption, by our tests."], "caution": "The crystal's structure or ground state is in some doubt; see the notes after the results.", "structure": {"cell": {"a": 8.3, "c": 5.081}, "sites": [["Sr", "3e", 0.4281, 0, 0], ["Ga", "3f", 0.746, 0, 0.5], ["Nb", "1a", 0, 0, 0], ["Si", "2d", "1/3", "2/3", 0.464], ["O", "2d", "1/3", "2/3", 0.7782], ["O", "6g", 0.0941, 0.2217, 0.7682], ["O", "6g", 0.1668, 0.6927, 0.3305]], "relaxed_in": "r²SCAN", "starting_structure": "a calculated one from the Materials Project"}, "values": {"refractive_index_at_long_wavelengths": 1.79, "electronic_permittivity": 3.2, "refractive_index_at_589_nm": 1.81, "refractive_index_at_589_nm_by_polarisation": {"across c": 1.8, "along c": 1.85}, "birefringence_at_long_wavelengths": 0.046, "birefringence_at_589_nm": 0.052, "abbe_number": 43, "onset_of_direct_absorption_at_1_per_μm_eV": 5.43, "onset_above_band_gap_eV": 0.08, "onset_of_direct_absorption_at_10_per_μm_eV": 5.45, "direct_absorption_at_589_nm_per_μm": 0, "efficiency_of_an_ideal_solar_cell_0.5_μm_thick_by_direct_absorption_percent": 0.0}, "ground_state": {"method": "r²SCAN", "program": "dft", "energy_above_hull_meV_per_atom": 0, "magnetic_order": "none"}, "notes_on_the_results": {"notes": ["Every transition is moved up by 1.13 eV, which makes the least direct gap 5.43 eV, as in HSE06. The band gap in HSE06 is 5.35 eV, and without phonons nothing is absorbed between the two.", "The transition across r²SCAN's least direct gap, at a point near k = (0.13, 0.07, 0), is weak: its Kane energy 2|p|²/m is 0.73 eV, as a mean over polarisations (0.01 across c and 2.2 along c). The first transition at that point whose mean Kane energy is 1 eV or more lies 1.27 eV higher. But absorption is strong just above that gap, so the transition across the least direct gap doesn't describe the edge.", "Some polarisation reaches 1 per μm at 5.43 eV, and at 5.57 eV all of them do, a spread of 0.14 eV. By axis, it is first reached at 5.57 eV across c and 5.43 eV along c.", "Up to 12 eV, the mean ε₂, smoothed, has a peak of 2.4 at 6.7 eV.", "The remaining notes are on the crystal's structure and ground state.", "Learned potentials relaxed some other structures of this formula and put them higher, and DFT didn't calculate them, so one may still be lower."]}, "run_times": {"this_property": ["HSE06 single point with band energies (23 atoms, 36 k-points, bands at 7 k-points): 54 s on 16 vCPUs (AMD EPYC).", "r²SCAN single point with independent-particle optics, 2 runs (23 atoms, 72 k-points): 36 s (1 k-point for the optics, 59 empty bands) and 34 min (87 empty bands) on 4 vCPUs (AMD EPYC).", "Together these used 2.6 vCPU-hours."]}}